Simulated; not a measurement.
{"formula": "Sc4Rh2Zn", "space_group": "R-3m", "property": "orbital make-up of the electronic states", "method": {"name": "r²SCAN, with Löwdin's projections of the states", "program": "our DFT code", "known_error": "In our tests on 61 crystals, our DFT code and VASP agreed within 0.05 eV on a centre and 1 point on a share nine times in ten, but another choice of orbitals often changes a share by 10 to 60% of itself, and typically moves a centre by 0.1 eV, or by 0.3 for an early metal's d and 0.7 for a metal's p."}, "notes": ["Our DFT code projects the states on free atoms' orbitals, made orthogonal by Löwdin's method, and our own script averages over energy, so counts and shares are approximate.", "A shell's centre is the mean energy of the middle 80% of its filled states, over all its element's atoms, and its marks are the means around their 10% and 90% points. Its count includes its share of the bonds, so a formally empty shell has one too.", "In our tests against measurement (in arXiv:1505.05245 and arXiv:2007.11150), r²SCAN put the d states of Zn and Cd 1.6 to 3.2 eV too high.", "Energies are from the Fermi level, and states are counted down to −12 eV, or −17 for Sc 3d and Zn 3d. A shell may have gaps between its marks, so its centre is a mean and needn't be a level. Weight in a distant band can pull a mark far out, and the centre too.", "Densities of states are of both spins, and are converged to about 5%, except beside narrow peaks and in dips. Those at the Fermi level are averaged over about 0.1 eV, so beside a steep edge they take in its tail.", "The rest of the states lies in shells that aren't named, such as most elements' outer s, or in no orbital, as between the atoms. Most metals' empty p shells aren't projected on, so their neighbours' counts and shares take in part of that weight.", "The d shell of Sc is wide enough to take in part of the neighbours' states, so its weight in the filled states and at the Fermi level can be too high."], "structure": {"cell": {"a": 4.585, "c": 21.942}, "sites": [["Sc", "6c", 0, 0, 0.1295], ["Sc", "6c", 0, 0, 0.381], ["Rh", "6c", 0, 0, 0.2537], ["Zn", "3a", 0, 0, 0]], "relaxed_in": "r²SCAN", "starting_structure": "a calculated one from the Alexandria database"}, "values": {"filled_shells": {"Sc 3d": {"electrons_per_atom": 1.9, "centre_eV": -1.91, "lower_mark_eV": -3.8, "upper_mark_eV": -0.3}, "Rh 4d": {"electrons_per_atom": 8.5, "centre_eV": -2.83, "lower_mark_eV": -3.4, "upper_mark_eV": -2.2}, "Zn 3d": {"electrons_per_atom": 9.9, "centre_eV": -7.4, "lower_mark_eV": -7.4, "upper_mark_eV": -7.4}}, "states_at_the_fermi_level_per_eV_per_atom": 0.69, "mean_states_per_eV_per_atom_in_ranges_from_the_fermi_level": {"−1.5 to 0 eV": 0.5, "−0.3 to 0 eV": 0.68, "0 to 0.3 eV": 0.67, "0 to 1.5 eV": 0.96}, "shares_at_the_fermi_level_percent": {"Sc 3d": 63, "Rh 4d": 7, "the rest": 29}, "states_at_the_fermi_level_per_eV_per_atom_of_its_element": {"Sc 3d": 0.77, "Rh 4d": 0.18, "Zn 3d": 0.019}}, "ground_state": {"method": "r²SCAN", "program": "our DFT code", "energy_above_hull_meV_per_atom": 62, "magnetic_order": "none"}, "notes_on_the_results": {"notes": ["Within 1.5 eV of the Fermi level the density of states, per eV and atom and averaged over about 0.1 eV, is highest (1.44) at +1.15 eV. Within 1.5 eV of the Fermi level it is lowest (0.20) at −0.95 eV."]}, "run_times": {"this_property": ["Our DFT code, r²SCAN single point with density of states (7 atoms, 9×9×9 k-mesh, 17×17×17 k-mesh for the density of states): 24 s on 16 vCPUs (AMD EPYC)."]}}